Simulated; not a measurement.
{"material": "amorphous Si₀.₉Al₀.₁O₁.₄₂N₀.₃₅ on 4H-SiC", "family": "amorphous insulators on GaN and silicon carbide", "design": {"channel": "4H-SiC", "host": "Si", "guest": "Al", "share": 0.1, "nitrogen": 0.2}, "what": "one periodic stack of amorphous Si₀.₉Al₀.₁O₁.₄₂N₀.₃₅ and 4H-SiC(0001), with two interfaces", "formula": "Al4C120H24N16O66Si156", "method": "Quenched from the melt with the learned potential PET-MAD, and partly relaxed in r²SCAN with the channel's inner planes held. The barriers use this stack's line-up, HSE06 edges for the channel, and dielectric-dependent PBE0 edges for the vibrating glass. The channel is two mirrored halves, whose backs are capped with hydrogen and face each other across a gap.", "check_against_measurements": {"summary": "Barriers for holes were compared with 18 photoemission values from three groups, mostly of simple oxides on GaN. A change of insulator within one group's values was 0.63 eV off, against 1.03 eV for predicting no change, but among the metal oxides alone it was hardly better than predicting no change. Barriers for electrons failed the same check (1.6 eV off, no better than no change), and oxynitrides, the interface's own dipole and the other properties are unchecked.", "properties": {"barrier for holes": {"bar": "missed, with an error in a change of 0.63 eV, where 0.5 was allowed and predicting no change gives 1.03", "least_change_taken_as_resolved": "0.65 eV"}}, "failed": {"barrier for electrons": "an error in a change of 1.63 eV, against a bar of 0.50 and 1.60 for predicting no change"}}, "known_limit": "Against 12 measured cases on GaN and SiC, ten of this method's conduction edges were within about 0.8 eV, as often high as low. MgO's was about 3 eV too low, and that of an oxide of Al and Ti 1.5 eV too high. So a change in the barrier for electrons between insulators was no better than predicting none.", "caveats": ["By our own rule, a cell is partly crystallised if its cations' strongest Bragg peak is over half a perfect crystal's. Glassy ones have 0.15 to 0.4 of it, and some lie between.", "The hybrid's gaps of these glasses can miss those of real films by about 2 eV either way. Silica's is 9.9 eV against a measured 8.9 (Afanas'ev and Stesmans, 2000), and MgO's barriers on GaN are 2.3 eV for holes and 0.1 for electrons, against a measured 1.2 and 2.8 (Supardan and colleagues, 2019)."], "against_photoemission": "This very pair wasn't compared. In the check's SiO₂ on 4H-SiC, the insulator's conduction edge over the channel's valence edge is 0.13 eV above one group's measured value, and the barrier for holes is 0.88 eV above one group's measured value. Nitrogen moves the valence edge, and this design may miss by another amount.", "quench_ps": 13.8, "partly_crystallised": false, "strongest_bragg_peak_of_the_cations": 0.282, "barriers_ev": {"electrons": 2.131, "holes": 1.964}, "r2scan_gap_at_one_k_point_ev": 3.099, "largest_force_left_ev_angstrom": 0.133, "structure_from_learned_potential": {"lattice_angstrom": [[9.228, 5.328, 0.0], [-9.228, 5.328, 0.0], [0.0, 0.0, 45.326]], "sites_fractional": [["Si", 0.999, 0.5063, 0.6036], ["Si", 0.1704, 0.8366, 0.6067], ["Si", 0.0042, 0.0093, 0.6058], ["Si", 0.1708, 0.3479, 0.6053], ["Si", 0.3381, 0.6741, 0.6044], ["Si", 0.3294, 0.1697, 0.6037], ["Si", 0.5016, 0.4993, 0.6042], ["Si", 0.6651, 0.837, 0.6051], ["Si", 0.5011, 0.0024, 0.6031], ["Si", 0.6584, 0.3286, 0.602], ["Si", 0.8288, 0.6613, 0.6049], ["Si", 0.832, 0.1752, 0.6049], ["C", 0.1693, 0.6712, 0.5912], ["C", 0.3325, 0.0025, 0.5913], ["C", 0.1659, 0.1747, 0.5907], ["C", 0.3385, 0.5073, 0.5909], ["C", 0.5018, 0.8369, 0.5893], ["C", 0.4961, 0.3334, 0.5888], ["C", 0.6672, 0.6701, 0.5918], ["C", 0.8343, 0.0052, 0.5929], ["C", 0.6661, 0.1669, 0.5891], ["C", 0.8296, 0.4982, 0.5896], ["C", 0.0002, 0.8353, 0.5934], ["C", 0.0008, 0.3388, 0.5912], ["Si", 0.1674, 0.6679, 0.5493], ["Si", 0.3329, 0.0, 0.5492], ["Si", 0.1664, 0.1685, 0.5492], ["Si", 0.3343, 0.5012, 0.5491], ["Si", 0.5002, 0.8336, 0.5485], ["Si", 0.499, 0.3331, 0.5482], ["Si", 0.6666, 0.6672, 0.5494], ["Si", 0.8335, 0.001, 0.5498], ["Si", 0.6667, 0.1664, 0.5483], ["Si", 0.8326, 0.4996, 0.5485], ["Si", 0.0003, 0.8337, 0.5501], ["Si", 0.0, 0.334, 0.5492], ["C", 0.1667, 0.5, 0.5353], ["C", 0.3333, 0.8333, 0.5353], ["C", 0.1667, 1.0, 0.5353], ["C", 0.3333, 0.3333, 0.5353], ["C", 0.5, 0.6667, 0.5353], ["C", 0.5, 0.1667, 0.5353], ["C", 0.6667, 0.5, 0.5353], ["C", 0.8333, 0.8333, 0.5353], ["C", 0.6667, 1.0, 0.5353], ["C", 0.8333, 0.3333, 0.5353], ["C", 0.0, 0.6667, 0.5353], ["C", 0.0, 0.1667, 0.5353], ["Si", 0.1667, 0.5, 0.4935], ["Si", 0.3333, 0.8333, 0.4935], ["Si", 0.1667, 1.0, 0.4935], ["Si", 0.3333, 0.3333, 0.4935], ["Si", 0.5, 0.6667, 0.4935], ["Si", 0.5, 0.1667, 0.4935], ["Si", 0.6667, 0.5, 0.4935], ["Si", 0.8333, 0.8333, 0.4935], ["Si", 0.6667, 1.0, 0.4935], ["Si", 0.8333, 0.3333, 0.4935], ["Si", 0.0, 0.6667, 0.4935], ["Si", 0.0, 0.1667, 0.4935], ["C", 0.1667, 0.6667, 0.4796], ["C", 0.3333, 0.0, 0.4796], ["C", 0.1667, 0.1667, 0.4796], ["C", 0.3333, 0.5, 0.4796], ["C", 0.5, 0.8333, 0.4796], ["C", 0.5, 0.3333, 0.4796], ["C", 0.6667, 0.6667, 0.4796], ["C", 0.8333, 0.0, 0.4796], ["C", 0.6667, 0.1667, 0.4796], ["C", 0.8333, 0.5, 0.4796], ["C", 0.0, 0.8333, 0.4796], ["C", 0.0, 0.3333, 0.4796], ["Si", 0.1667, 0.6667, 0.4379], ["Si", 0.3333, 0.0, 0.4379], ["Si", 0.1667, 0.1667, 0.4379], ["Si", 0.3333, 0.5, 0.4379], ["Si", 0.5, 0.8333, 0.4379], ["Si", 0.5, 0.3333, 0.4379], ["Si", 0.6667, 0.6667, 0.4379], ["Si", 0.8333, 0.0, 0.4379], ["Si", 0.6667, 0.1667, 0.4379], ["Si", 0.8333, 0.5, 0.4379], ["Si", 0.0, 0.8333, 0.4379], ["Si", 0.0, 0.3333, 0.4379], ["C", 1.0, 0.5, 0.4242], ["C", 0.1667, 0.8333, 0.4242], ["C", 0.0, 0.0, 0.4242], ["C", 0.1667, 0.3333, 0.4242], ["C", 0.3333, 0.6667, 0.4242], ["C", 0.3333, 0.1667, 0.4242], ["C", 0.5, 0.5, 0.4242], ["C", 0.6667, 0.8333, 0.4242], ["C", 0.5, 1.0, 0.4242], ["C", 0.6667, 0.3333, 0.4242], ["C", 0.8333, 0.6667, 0.4242], ["C", 0.8333, 0.1667, 0.4242], ["Si", 1.0, 0.5, 0.3824], ["Si", 0.1667, 0.8333, 0.3824], ["Si", 0.0, 0.0, 0.3824], ["Si", 0.1667, 0.3333, 0.3824], ["Si", 0.3333, 0.6667, 0.3824], ["Si", 0.3333, 0.1667, 0.3824], ["Si", 0.5, 0.5, 0.3824], ["Si", 0.6667, 0.8333, 0.3824], ["Si", 0.5, 1.0, 0.3824], ["Si", 0.6667, 0.3333, 0.3824], ["Si", 0.8333, 0.6667, 0.3824], ["Si", 0.8333, 0.1667, 0.3824], ["C", 0.1667, 0.6667, 0.3685], ["C", 0.3333, 0.0, 0.3685], ["C", 0.1667, 0.1667, 0.3685], ["C", 0.3333, 0.5, 0.3685], ["C", 0.5, 0.8333, 0.3685], ["C", 0.5, 0.3333, 0.3685], ["C", 0.6667, 0.6667, 0.3685], ["C", 0.8333, 0.0, 0.3685], ["C", 0.6667, 0.1667, 0.3685], ["C", 0.8333, 0.5, 0.3685], ["C", 0.0, 0.8333, 0.3685], ["C", 0.0, 0.3333, 0.3685], ["H", 0.1667, 0.6667, 0.3449], ["H", 0.3333, 0.0, 0.3449], ["H", 0.1667, 0.1667, 0.3449], ["H", 0.3333, 0.5, 0.3449], ["H", 0.5, 0.8333, 0.3449], ["H", 0.5, 0.3333, 0.3449], ["H", 0.6667, 0.6667, 0.3449], ["H", 0.8333, 0.0, 0.3449], ["H", 0.6667, 0.1667, 0.3449], ["H", 0.8333, 0.5, 0.3449], ["H", 0.0, 0.8333, 0.3449], ["H", 0.0, 0.3333, 0.3449], ["Si", 0.0028, 0.5097, 0.0015], ["Si", 0.1714, 0.8347, 0.0002], ["Si", 0.0061, 0.0009, 0.9979], ["Si", 0.1637, 0.3405, 0.9998], ["Si", 0.3349, 0.6716, 0.0011], ["Si", 0.3469, 0.1851, 0.9963], ["Si", 0.5003, 0.5084, 0.002], ["Si", 0.6627, 0.8366, 0.9995], ["Si", 0.4973, 0.0111, 0.9971], ["Si", 0.6727, 0.3504, 0.0009], ["Si", 0.8319, 0.6771, 0.0009], ["Si", 0.8352, 0.1755, 0.0009], ["C", 0.1706, 0.6717, 0.0153], ["C", 0.3336, 0.0103, 0.0118], ["C", 0.1717, 0.1736, 0.0104], ["C", 0.3317, 0.5035, 0.0147], ["C", 0.5001, 0.8442, 0.0131], ["C", 0.5031, 0.3426, 0.0144], ["C", 0.6656, 0.6737, 0.0152], ["C", 0.8358, 0.0035, 0.0114], ["C", 0.6657, 0.1744, 0.0124], ["C", 0.8372, 0.5117, 0.0146], ["C", 0.0043, 0.8374, 0.0139], ["C", 0.9999, 0.34, 0.0154], ["Si", 0.1674, 0.6673, 0.0562], ["Si", 0.3335, 0.0024, 0.0546], ["Si", 0.168, 0.1676, 0.0543], ["Si", 0.3325, 0.5002, 0.056], ["Si", 0.5001, 0.836, 0.0551], ["Si", 0.4999, 0.3343, 0.0558], ["Si", 0.6665, 0.6679, 0.0562], ["Si", 0.8339, 0.0001, 0.0547], ["Si", 0.666, 0.1676, 0.055], ["Si", 0.834, 0.502, 0.056], ["Si", 0.0009, 0.834, 0.0555], ["Si", 0.0002, 0.3346, 0.0561], ["C", 0.1667, 0.5, 0.0693], ["C", 0.3333, 0.8333, 0.0693], ["C", 0.1667, 1.0, 0.0693], ["C", 0.3333, 0.3333, 0.0693], ["C", 0.5, 0.6667, 0.0693], ["C", 0.5, 0.1667, 0.0693], ["C", 0.6667, 0.5, 0.0693], ["C", 0.8333, 0.8333, 0.0693], ["C", 0.6667, 1.0, 0.0693], ["C", 0.8333, 0.3333, 0.0693], ["C", 0.0, 0.6667, 0.0693], ["C", 0.0, 0.1667, 0.0693], ["Si", 0.1667, 0.5, 0.1111], ["Si", 0.3333, 0.8333, 0.1111], ["Si", 0.1667, 1.0, 0.1111], ["Si", 0.3333, 0.3333, 0.1111], ["Si", 0.5, 0.6667, 0.1111], ["Si", 0.5, 0.1667, 0.1111], ["Si", 0.6667, 0.5, 0.1111], ["Si", 0.8333, 0.8333, 0.1111], ["Si", 0.6667, 1.0, 0.1111], ["Si", 0.8333, 0.3333, 0.1111], ["Si", 0.0, 0.6667, 0.1111], ["Si", 0.0, 0.1667, 0.1111], ["C", 0.1667, 0.6667, 0.125], ["C", 0.3333, 0.0, 0.125], ["C", 0.1667, 0.1667, 0.125], ["C", 0.3333, 0.5, 0.125], ["C", 0.5, 0.8333, 0.125], ["C", 0.5, 0.3333, 0.125], ["C", 0.6667, 0.6667, 0.125], ["C", 0.8333, 0.0, 0.125], ["C", 0.6667, 0.1667, 0.125], ["C", 0.8333, 0.5, 0.125], ["C", 0.0, 0.8333, 0.125], ["C", 0.0, 0.3333, 0.125], ["Si", 0.1667, 0.6667, 0.1667], ["Si", 0.3333, 0.0, 0.1667], ["Si", 0.1667, 0.1667, 0.1667], ["Si", 0.3333, 0.5, 0.1667], ["Si", 0.5, 0.8333, 0.1667], ["Si", 0.5, 0.3333, 0.1667], ["Si", 0.6667, 0.6667, 0.1667], ["Si", 0.8333, 0.0, 0.1667], ["Si", 0.6667, 0.1667, 0.1667], ["Si", 0.8333, 0.5, 0.1667], ["Si", 0.0, 0.8333, 0.1667], ["Si", 0.0, 0.3333, 0.1667], ["C", 1.0, 0.5, 0.1804], ["C", 0.1667, 0.8333, 0.1804], ["C", 0.0, 0.0, 0.1804], ["C", 0.1667, 0.3333, 0.1804], ["C", 0.3333, 0.6667, 0.1804], ["C", 0.3333, 0.1667, 0.1804], ["C", 0.5, 0.5, 0.1804], ["C", 0.6667, 0.8333, 0.1804], ["C", 0.5, 1.0, 0.1804], ["C", 0.6667, 0.3333, 0.1804], ["C", 0.8333, 0.6667, 0.1804], ["C", 0.8333, 0.1667, 0.1804], ["Si", 1.0, 0.5, 0.2222], ["Si", 0.1667, 0.8333, 0.2222], ["Si", 0.0, 0.0, 0.2222], ["Si", 0.1667, 0.3333, 0.2222], ["Si", 0.3333, 0.6667, 0.2222], ["Si", 0.3333, 0.1667, 0.2222], ["Si", 0.5, 0.5, 0.2222], ["Si", 0.6667, 0.8333, 0.2222], ["Si", 0.5, 1.0, 0.2222], ["Si", 0.6667, 0.3333, 0.2222], ["Si", 0.8333, 0.6667, 0.2222], ["Si", 0.8333, 0.1667, 0.2222], ["C", 0.1667, 0.6667, 0.2361], ["C", 0.3333, 0.0, 0.2361], ["C", 0.1667, 0.1667, 0.2361], ["C", 0.3333, 0.5, 0.2361], ["C", 0.5, 0.8333, 0.2361], ["C", 0.5, 0.3333, 0.2361], ["C", 0.6667, 0.6667, 0.2361], ["C", 0.8333, 0.0, 0.2361], ["C", 0.6667, 0.1667, 0.2361], ["C", 0.8333, 0.5, 0.2361], ["C", 0.0, 0.8333, 0.2361], ["C", 0.0, 0.3333, 0.2361], ["H", 0.1667, 0.6667, 0.2597], ["H", 0.3333, 0.0, 0.2597], ["H", 0.1667, 0.1667, 0.2597], ["H", 0.3333, 0.5, 0.2597], ["H", 0.5, 0.8333, 0.2597], ["H", 0.5, 0.3333, 0.2597], ["H", 0.6667, 0.6667, 0.2597], ["H", 0.8333, 0.0, 0.2597], ["H", 0.6667, 0.1667, 0.2597], ["H", 0.8333, 0.5, 0.2597], ["H", 0.0, 0.8333, 0.2597], ["H", 0.0, 0.3333, 0.2597], ["N", 0.6416, 0.3327, 0.7376], ["O", 0.3326, 0.6419, 0.7345], ["Si", 0.7642, 0.1037, 0.8529], ["Si", 0.1457, 0.8249, 0.6784], ["O", 0.0143, 0.9737, 0.9622], ["O", 0.8114, 0.624, 0.6403], ["O", 0.3482, 0.0817, 0.9047], ["O", 0.4809, 0.0284, 0.9613], ["Si", 0.0002, 0.1143, 0.7617], ["Si", 0.0386, 0.0955, 0.8459], ["O", 0.1328, 0.4774, 0.6933], ["O", 0.7341, 0.4683, 0.8297], ["O", 0.3075, 0.3029, 0.8847], ["O", 0.3935, 0.1661, 0.7475], ["O", 0.9081, 0.7513, 0.815], ["Si", 0.0537, 0.4785, 0.8942], ["N", 0.0092, 0.5105, 0.9635], ["O", 0.6437, 0.8384, 0.6414], ["Si", 0.4288, 0.1021, 0.8194], ["O", 0.5713, 0.443, 0.9142], ["Si", 0.4902, 0.7995, 0.8976], ["N", 0.7354, 0.697, 0.8686], ["Si", 0.2366, 0.0673, 0.7672], ["O", 0.0005, 0.7412, 0.9263], ["O", 0.6325, 0.8078, 0.9637], ["O", 0.8187, 0.1987, 0.6407], ["Si", 0.7249, 0.2496, 0.6608], ["O", 0.6186, 0.7033, 0.7355], ["O", 0.3505, 0.6644, 0.9651], ["O", 0.9942, 0.5269, 0.6391], ["O", 0.3003, 0.0274, 0.7952], ["O", 0.4091, 0.9572, 0.834], ["O", 0.0294, 0.1054, 0.7267], ["Si", 0.4875, 0.3212, 0.654], ["O", 0.6509, 0.9622, 0.8335], ["Si", 0.485, 0.3251, 0.7251], ["O", 0.1822, 0.3931, 0.6401], ["Si", 0.1726, 0.1162, 0.6633], ["Si", 0.4773, 0.855, 0.836], ["O", 0.1385, 0.0422, 0.8643], ["Si", 0.4631, 0.0538, 0.9257], ["O", 0.5072, 0.9869, 0.6393], ["Si", 0.1901, 0.6113, 0.7176], ["O", 0.4138, 0.7641, 0.8659], ["O", 0.9811, 0.6968, 0.683], ["O", 0.4299, 0.7299, 0.8116], ["Al", 0.4475, 0.5834, 0.7223], ["N", 0.8129, 0.4116, 0.6818], ["Al", 0.198, 0.3215, 0.7969], ["O", 0.4443, 0.9046, 0.9139], ["N", 0.6607, 0.6885, 0.8103], ["O", 0.3641, 0.475, 0.795], ["Al", 0.5627, 0.5676, 0.8898], ["O", 0.8577, 0.2884, 0.7346], ["O", 0.4234, 0.4201, 0.737], ["Si", 0.4891, 0.659, 0.9505], ["Al", 0.7856, 0.2975, 0.9], ["Si", 0.477, 0.607, 0.8149], ["N", 0.1542, 0.9861, 0.6885], ["Si", 0.7547, 0.3408, 0.8128], ["O", 0.8818, 0.8357, 0.7154], ["Si", 0.7516, 0.3138, 0.7128], ["O", 0.1512, 0.6266, 0.9139], ["O", 0.6039, 0.2263, 0.9229], ["N", 0.6229, 0.2959, 0.6391], ["O", 0.4968, 0.5219, 0.9657], ["O", 0.6781, 0.3922, 0.9659], ["Si", 0.7974, 0.8774, 0.8834], ["Si", 0.994, 0.3457, 0.951], ["Si", 0.5555, 0.1785, 0.7594], ["N", 0.3256, 0.1808, 0.6418], ["O", 0.5063, 0.4712, 0.6398], ["Si", 0.0472, 0.9644, 0.7182], ["O", 0.9049, 0.4636, 0.8802], ["Si", 0.9618, 0.3956, 0.76], ["O", 0.8676, 0.8779, 0.915], ["O", 0.4107, 0.1886, 0.8472], ["O", 0.4319, 0.522, 0.8506], ["Si", 0.8953, 0.5634, 0.6613], ["O", 0.1385, 0.3434, 0.964], ["N", 0.6567, 0.1554, 0.6926], ["O", 0.3593, 0.7015, 0.6407], ["O", 0.6877, 0.1474, 0.8781], ["O", 0.5469, 0.0355, 0.7439], ["N", 0.8891, 0.0536, 0.8667], ["O", 0.4855, 0.312, 0.6897], ["O", 0.1849, 0.8414, 0.6431], ["Si", 0.8355, 0.8475, 0.8011], ["N", 0.5817, 0.2098, 0.7973], ["Si", 0.0867, 0.6689, 0.9423], ["O", 0.3972, 0.2286, 0.9599], ["Si", 0.7617, 0.854, 0.7346], ["O", 0.1824, 0.8066, 0.9648], ["N", 0.8486, 0.9361, 0.768], ["Si", 0.5021, 0.8436, 0.6543], ["O", 0.0281, 0.2892, 0.7726], ["O", 0.1292, 0.9355, 0.7462], ["N", 0.1617, 0.1617, 0.7773], ["O", 0.8731, 0.4179, 0.7864], ["O", 0.0293, 0.0361, 0.6416], ["Si", 0.6036, 0.002, 0.7116], ["Si", 0.2281, 0.4195, 0.6753], ["O", 0.3916, 0.5289, 0.6854], ["Si", 0.2604, 0.3921, 0.8614], ["N", 0.1509, 0.2728, 0.8354], ["Si", 0.9271, 0.8256, 0.9418], ["O", 0.5028, 0.8656, 0.6896], ["O", 0.0661, 0.5487, 0.7443], ["O", 0.8217, 0.7001, 0.9655], ["O", 0.8152, 0.2459, 0.8302], ["N", 0.4766, 0.6483, 0.9136], ["O", 0.6605, 0.8954, 0.8919], ["O", 0.8511, 0.2037, 0.9654], ["N", 0.961, 0.3258, 0.9154], ["O", 0.7356, 0.9782, 0.7201], ["Si", 0.7616, 0.6369, 0.8338], ["O", 0.9505, 0.001, 0.8172], ["Si", 0.3034, 0.1488, 0.8765], ["Si", 0.5515, 0.3383, 0.9413], ["O", 0.1785, 0.4721, 0.8744], ["O", 0.1846, 0.2506, 0.6824], ["O", 0.2217, 0.7636, 0.7011]]}, "structure_after_r2scan": {"lattice_angstrom": [[9.228, 5.328, 0.0], [-9.228, 5.328, 0.0], [0.0, 0.0, 45.326]], "sites_fractional": [["Si", 0.997, 0.5009, 0.6037], ["Si", 0.168, 0.8308, 0.6067], ["Si", 0.0021, 0.0035, 0.6057], ["Si", 0.1683, 0.3419, 0.6054], ["Si", 0.336, 0.6685, 0.6044], ["Si", 0.327, 0.1638, 0.6039], ["Si", 0.4996, 0.4935, 0.6047], ["Si", 0.6637, 0.8318, 0.605], ["Si", 0.4997, 0.9973, 0.6033], ["Si", 0.657, 0.3236, 0.6024], ["Si", 0.8278, 0.6568, 0.6053], ["Si", 0.8304, 0.1702, 0.6047], ["C", 0.1673, 0.6662, 0.5913], ["C", 0.331, 0.9975, 0.5915], ["C", 0.164, 0.1697, 0.5908], ["C", 0.3367, 0.5021, 0.5912], ["C", 0.5, 0.8322, 0.5893], ["C", 0.4945, 0.3286, 0.5891], ["C", 0.6656, 0.665, 0.5921], ["C", 0.8329, 0.0006, 0.5929], ["C", 0.6644, 0.1624, 0.5892], ["C", 0.828, 0.4939, 0.5897], ["C", 0.9985, 0.8307, 0.5934], ["C", 0.9992, 0.3343, 0.5912], ["Si", 0.1672, 0.6671, 0.5494], ["Si", 0.3327, 0.9993, 0.5494], ["Si", 0.1662, 0.1678, 0.5493], ["Si", 0.3343, 0.5005, 0.5493], ["Si", 0.5, 0.833, 0.5486], ["Si", 0.4988, 0.3324, 0.5484], ["Si", 0.6663, 0.6663, 0.5496], ["Si", 0.8333, 0.0004, 0.5499], ["Si", 0.6664, 0.1658, 0.5484], ["Si", 0.8322, 0.4988, 0.5487], ["Si", 0.9999, 0.8328, 0.5502], ["Si", 0.9998, 0.3334, 0.5493], ["C", 0.1667, 0.5, 0.5353], ["C", 0.3333, 0.8333, 0.5353], ["C", 0.1667, 1.0, 0.5353], ["C", 0.3333, 0.3333, 0.5353], ["C", 0.5, 0.6667, 0.5353], ["C", 0.5, 0.1667, 0.5353], ["C", 0.6667, 0.5, 0.5353], ["C", 0.8333, 0.8333, 0.5353], ["C", 0.6667, 1.0, 0.5353], ["C", 0.8333, 0.3333, 0.5353], ["C", 0.0, 0.6667, 0.5353], ["C", 0.0, 0.1667, 0.5353], ["Si", 0.1667, 0.5, 0.4935], ["Si", 0.3333, 0.8333, 0.4935], ["Si", 0.1667, 1.0, 0.4935], ["Si", 0.3333, 0.3333, 0.4935], ["Si", 0.5, 0.6667, 0.4935], ["Si", 0.5, 0.1667, 0.4935], ["Si", 0.6667, 0.5, 0.4935], ["Si", 0.8333, 0.8333, 0.4935], ["Si", 0.6667, 1.0, 0.4935], ["Si", 0.8333, 0.3333, 0.4935], ["Si", 0.0, 0.6667, 0.4935], ["Si", 0.0, 0.1667, 0.4935], ["C", 0.1667, 0.6667, 0.4796], ["C", 0.3333, 0.0, 0.4796], ["C", 0.1667, 0.1667, 0.4796], ["C", 0.3333, 0.5, 0.4796], ["C", 0.5, 0.8333, 0.4796], ["C", 0.5, 0.3333, 0.4796], ["C", 0.6667, 0.6667, 0.4796], ["C", 0.8333, 0.0, 0.4796], ["C", 0.6667, 0.1667, 0.4796], ["C", 0.8333, 0.5, 0.4796], ["C", 0.0, 0.8333, 0.4796], ["C", 0.0, 0.3333, 0.4796], ["Si", 0.1667, 0.6667, 0.4379], ["Si", 0.3333, 0.0, 0.4379], ["Si", 0.1667, 0.1667, 0.4379], ["Si", 0.3333, 0.5, 0.4379], ["Si", 0.5, 0.8333, 0.4379], ["Si", 0.5, 0.3333, 0.4379], ["Si", 0.6667, 0.6667, 0.4379], ["Si", 0.8333, 0.0, 0.4379], ["Si", 0.6667, 0.1667, 0.4379], ["Si", 0.8333, 0.5, 0.4379], ["Si", 0.0, 0.8333, 0.4379], ["Si", 0.0, 0.3333, 0.4379], ["C", 1.0, 0.5, 0.4242], ["C", 0.1667, 0.8333, 0.4242], ["C", 0.0, 0.0, 0.4242], ["C", 0.1667, 0.3333, 0.4242], ["C", 0.3333, 0.6667, 0.4242], ["C", 0.3333, 0.1667, 0.4242], ["C", 0.5, 0.5, 0.4242], ["C", 0.6667, 0.8333, 0.4242], ["C", 0.5, 1.0, 0.4242], ["C", 0.6667, 0.3333, 0.4242], ["C", 0.8333, 0.6667, 0.4242], ["C", 0.8333, 0.1667, 0.4242], ["Si", 1.0, 0.5, 0.3824], ["Si", 0.1667, 0.8333, 0.3824], ["Si", 0.0, 0.0, 0.3824], ["Si", 0.1667, 0.3333, 0.3824], ["Si", 0.3333, 0.6667, 0.3824], ["Si", 0.3333, 0.1667, 0.3824], ["Si", 0.5, 0.5, 0.3824], ["Si", 0.6667, 0.8333, 0.3824], ["Si", 0.5, 1.0, 0.3824], ["Si", 0.6667, 0.3333, 0.3824], ["Si", 0.8333, 0.6667, 0.3824], ["Si", 0.8333, 0.1667, 0.3824], ["C", 0.1667, 0.6667, 0.3685], ["C", 0.3333, 0.0, 0.3685], ["C", 0.1667, 0.1667, 0.3685], ["C", 0.3333, 0.5, 0.3685], ["C", 0.5, 0.8333, 0.3685], ["C", 0.5, 0.3333, 0.3685], ["C", 0.6667, 0.6667, 0.3685], ["C", 0.8333, 0.0, 0.3685], ["C", 0.6667, 0.1667, 0.3685], ["C", 0.8333, 0.5, 0.3685], ["C", 0.0, 0.8333, 0.3685], ["C", 0.0, 0.3333, 0.3685], ["H", 0.1667, 0.6667, 0.3449], ["H", 0.3333, 0.0, 0.3449], ["H", 0.1667, 0.1667, 0.3449], ["H", 0.3333, 0.5, 0.3449], ["H", 0.5, 0.8333, 0.3449], ["H", 0.5, 0.3333, 0.3449], ["H", 0.6667, 0.6667, 0.3449], ["H", 0.8333, 0.0, 0.3449], ["H", 0.6667, 0.1667, 0.3449], ["H", 0.8333, 0.5, 0.3449], ["H", 0.0, 0.8333, 0.3449], ["H", 0.0, 0.3333, 0.3449], ["Si", 0.0023, 0.5042, 0.0013], ["Si", 0.1709, 0.829, 0.0], ["Si", 0.0059, 0.9957, 0.9979], ["Si", 0.1637, 0.335, 0.0], ["Si", 0.3348, 0.6663, 0.001], ["Si", 0.3463, 0.1785, 0.9965], ["Si", 0.5, 0.5025, 0.0023], ["Si", 0.6623, 0.8309, 0.9994], ["Si", 0.4973, 0.0046, 0.9975], ["Si", 0.6721, 0.344, 0.001], ["Si", 0.8316, 0.6716, 0.0012], ["Si", 0.8345, 0.1704, 0.0009], ["C", 0.1703, 0.6667, 0.0152], ["C", 0.3331, 0.0046, 0.0117], ["C", 0.1715, 0.1686, 0.0105], ["C", 0.3315, 0.4987, 0.0148], ["C", 0.5001, 0.8391, 0.0131], ["C", 0.5028, 0.3373, 0.0145], ["C", 0.6656, 0.6689, 0.0153], ["C", 0.8355, 0.9991, 0.0113], ["C", 0.6653, 0.1694, 0.0126], ["C", 0.8369, 0.5065, 0.0145], ["C", 0.0043, 0.8329, 0.014], ["C", 0.9997, 0.3352, 0.0154], ["Si", 0.1673, 0.6665, 0.0561], ["Si", 0.3331, 0.0013, 0.0546], ["Si", 0.168, 0.1667, 0.0543], ["Si", 0.3323, 0.4995, 0.0559], ["Si", 0.5, 0.8351, 0.0551], ["Si", 0.4998, 0.3336, 0.0558], ["Si", 0.6664, 0.6671, 0.0561], ["Si", 0.8337, 0.9992, 0.0546], ["Si", 0.6658, 0.1668, 0.055], ["Si", 0.834, 0.5014, 0.0559], ["Si", 0.001, 0.8332, 0.0554], ["Si", 0.0002, 0.3341, 0.0561], ["C", 0.1667, 0.5, 0.0693], ["C", 0.3333, 0.8333, 0.0693], ["C", 0.1667, 1.0, 0.0693], ["C", 0.3333, 0.3333, 0.0693], ["C", 0.5, 0.6667, 0.0693], ["C", 0.5, 0.1667, 0.0693], ["C", 0.6667, 0.5, 0.0693], ["C", 0.8333, 0.8333, 0.0693], ["C", 0.6667, 1.0, 0.0693], ["C", 0.8333, 0.3333, 0.0693], ["C", 0.0, 0.6667, 0.0693], ["C", 0.0, 0.1667, 0.0693], ["Si", 0.1667, 0.5, 0.1111], ["Si", 0.3333, 0.8333, 0.1111], ["Si", 0.1667, 1.0, 0.1111], ["Si", 0.3333, 0.3333, 0.1111], ["Si", 0.5, 0.6667, 0.1111], ["Si", 0.5, 0.1667, 0.1111], ["Si", 0.6667, 0.5, 0.1111], ["Si", 0.8333, 0.8333, 0.1111], ["Si", 0.6667, 1.0, 0.1111], ["Si", 0.8333, 0.3333, 0.1111], ["Si", 0.0, 0.6667, 0.1111], ["Si", 0.0, 0.1667, 0.1111], ["C", 0.1667, 0.6667, 0.125], ["C", 0.3333, 0.0, 0.125], ["C", 0.1667, 0.1667, 0.125], ["C", 0.3333, 0.5, 0.125], ["C", 0.5, 0.8333, 0.125], ["C", 0.5, 0.3333, 0.125], ["C", 0.6667, 0.6667, 0.125], ["C", 0.8333, 0.0, 0.125], ["C", 0.6667, 0.1667, 0.125], ["C", 0.8333, 0.5, 0.125], ["C", 0.0, 0.8333, 0.125], ["C", 0.0, 0.3333, 0.125], ["Si", 0.1667, 0.6667, 0.1667], ["Si", 0.3333, 0.0, 0.1667], ["Si", 0.1667, 0.1667, 0.1667], ["Si", 0.3333, 0.5, 0.1667], ["Si", 0.5, 0.8333, 0.1667], ["Si", 0.5, 0.3333, 0.1667], ["Si", 0.6667, 0.6667, 0.1667], ["Si", 0.8333, 0.0, 0.1667], ["Si", 0.6667, 0.1667, 0.1667], ["Si", 0.8333, 0.5, 0.1667], ["Si", 0.0, 0.8333, 0.1667], ["Si", 0.0, 0.3333, 0.1667], ["C", 1.0, 0.5, 0.1804], ["C", 0.1667, 0.8333, 0.1804], ["C", 0.0, 0.0, 0.1804], ["C", 0.1667, 0.3333, 0.1804], ["C", 0.3333, 0.6667, 0.1804], ["C", 0.3333, 0.1667, 0.1804], ["C", 0.5, 0.5, 0.1804], ["C", 0.6667, 0.8333, 0.1804], ["C", 0.5, 1.0, 0.1804], ["C", 0.6667, 0.3333, 0.1804], ["C", 0.8333, 0.6667, 0.1804], ["C", 0.8333, 0.1667, 0.1804], ["Si", 1.0, 0.5, 0.2222], ["Si", 0.1667, 0.8333, 0.2222], ["Si", 0.0, 0.0, 0.2222], ["Si", 0.1667, 0.3333, 0.2222], ["Si", 0.3333, 0.6667, 0.2222], ["Si", 0.3333, 0.1667, 0.2222], ["Si", 0.5, 0.5, 0.2222], ["Si", 0.6667, 0.8333, 0.2222], ["Si", 0.5, 1.0, 0.2222], ["Si", 0.6667, 0.3333, 0.2222], ["Si", 0.8333, 0.6667, 0.2222], ["Si", 0.8333, 0.1667, 0.2222], ["C", 0.1667, 0.6667, 0.2361], ["C", 0.3333, 0.0, 0.2361], ["C", 0.1667, 0.1667, 0.2361], ["C", 0.3333, 0.5, 0.2361], ["C", 0.5, 0.8333, 0.2361], ["C", 0.5, 0.3333, 0.2361], ["C", 0.6667, 0.6667, 0.2361], ["C", 0.8333, 0.0, 0.2361], ["C", 0.6667, 0.1667, 0.2361], ["C", 0.8333, 0.5, 0.2361], ["C", 0.0, 0.8333, 0.2361], ["C", 0.0, 0.3333, 0.2361], ["H", 0.1667, 0.6667, 0.2597], ["H", 0.3333, 0.0, 0.2597], ["H", 0.1667, 0.1667, 0.2597], ["H", 0.3333, 0.5, 0.2597], ["H", 0.5, 0.8333, 0.2597], ["H", 0.5, 0.3333, 0.2597], ["H", 0.6667, 0.6667, 0.2597], ["H", 0.8333, 0.0, 0.2597], ["H", 0.6667, 0.1667, 0.2597], ["H", 0.8333, 0.5, 0.2597], ["H", 0.0, 0.8333, 0.2597], ["H", 0.0, 0.3333, 0.2597], ["N", 0.638, 0.3158, 0.7379], ["O", 0.3311, 0.6266, 0.7347], ["Si", 0.7623, 0.0805, 0.8533], ["Si", 0.1436, 0.8114, 0.6785], ["O", 0.0157, 0.966, 0.9622], ["O", 0.8117, 0.6185, 0.6407], ["O", 0.3474, 0.0623, 0.9053], ["O", 0.4819, 0.0162, 0.9615], ["Si", 0.9953, 0.0912, 0.7627], ["Si", 0.0372, 0.0715, 0.8464], ["O", 0.1277, 0.4636, 0.6937], ["O", 0.7309, 0.4436, 0.8309], ["O", 0.3025, 0.2777, 0.8853], ["O", 0.39, 0.1471, 0.7477], ["O", 0.9064, 0.7255, 0.816], ["Si", 0.0555, 0.4643, 0.894], ["N", 0.0103, 0.5027, 0.9632], ["O", 0.6421, 0.8311, 0.6413], ["Si", 0.4262, 0.079, 0.8193], ["O", 0.5681, 0.4249, 0.9143], ["Si", 0.4883, 0.7817, 0.8976], ["N", 0.735, 0.6766, 0.8696], ["Si", 0.2334, 0.046, 0.7673], ["O", 0.0018, 0.7325, 0.9261], ["O", 0.6311, 0.7988, 0.9637], ["O", 0.8166, 0.1914, 0.6405], ["Si", 0.7207, 0.2377, 0.661], ["O", 0.6138, 0.6809, 0.7359], ["O", 0.35, 0.6566, 0.965], ["O", 0.9897, 0.5168, 0.6393], ["O", 0.2985, 0.0052, 0.7948], ["O", 0.4073, 0.9335, 0.8332], ["O", 0.0238, 0.085, 0.7275], ["Si", 0.4842, 0.3118, 0.6545], ["O", 0.6489, 0.9392, 0.8338], ["Si", 0.4811, 0.3075, 0.7257], ["O", 0.1782, 0.3816, 0.6404], ["Si", 0.1678, 0.1031, 0.6635], ["Si", 0.4754, 0.8317, 0.8359], ["O", 0.1356, 0.0171, 0.865], ["Si", 0.4648, 0.038, 0.926], ["O", 0.5062, 0.9801, 0.6395], ["Si", 0.1877, 0.5966, 0.7181], ["O", 0.4104, 0.744, 0.8661], ["O", 0.9798, 0.6832, 0.6836], ["O", 0.4287, 0.7047, 0.812], ["Al", 0.4422, 0.5631, 0.7227], ["N", 0.808, 0.3995, 0.682], ["Al", 0.1954, 0.2983, 0.7976], ["O", 0.447, 0.8894, 0.9142], ["N", 0.6599, 0.6637, 0.8115], ["O", 0.3639, 0.449, 0.7962], ["Al", 0.5614, 0.551, 0.8906], ["O", 0.8563, 0.2732, 0.7348], ["O", 0.4154, 0.399, 0.7376], ["Si", 0.4882, 0.649, 0.9508], ["Al", 0.7879, 0.2811, 0.8996], ["Si", 0.4762, 0.5823, 0.8158], ["N", 0.1494, 0.9715, 0.6885], ["Si", 0.7523, 0.318, 0.8135], ["O", 0.8769, 0.8157, 0.716], ["Si", 0.7511, 0.3009, 0.7131], ["O", 0.1503, 0.6147, 0.9133], ["O", 0.6045, 0.2108, 0.9229], ["N", 0.6192, 0.2867, 0.6395], ["O", 0.495, 0.5126, 0.966], ["O", 0.6775, 0.3802, 0.9657], ["Si", 0.7955, 0.8568, 0.8836], ["Si", 0.9941, 0.3368, 0.9512], ["Si", 0.5533, 0.1614, 0.7596], ["N", 0.3218, 0.1726, 0.6421], ["O", 0.5038, 0.4624, 0.6402], ["Si", 0.0422, 0.9454, 0.7185], ["O", 0.9068, 0.4453, 0.879], ["Si", 0.9602, 0.3758, 0.7606], ["O", 0.8652, 0.8643, 0.9155], ["O", 0.407, 0.1631, 0.8475], ["O", 0.431, 0.4989, 0.8517], ["Si", 0.891, 0.5522, 0.6616], ["O", 0.1379, 0.3347, 0.9642], ["N", 0.6598, 0.1421, 0.6928], ["O", 0.3576, 0.6942, 0.6407], ["O", 0.6892, 0.1286, 0.8785], ["O", 0.5463, 0.0203, 0.7439], ["N", 0.8876, 0.0312, 0.8667], ["O", 0.4818, 0.2979, 0.6902], ["O", 0.1816, 0.8309, 0.6432], ["Si", 0.8337, 0.8216, 0.8019], ["N", 0.5795, 0.1894, 0.7975], ["Si", 0.0877, 0.6595, 0.9419], ["O", 0.3971, 0.2165, 0.96], ["Si", 0.7563, 0.8323, 0.7354], ["O", 0.1821, 0.7981, 0.9646], ["N", 0.8443, 0.912, 0.769], ["Si", 0.5008, 0.8356, 0.6542], ["O", 0.0226, 0.2659, 0.7732], ["O", 0.1258, 0.9151, 0.746], ["N", 0.1576, 0.1391, 0.7777], ["O", 0.8702, 0.3965, 0.787], ["O", 0.026, 0.0258, 0.6416], ["Si", 0.6039, 0.9875, 0.7117], ["Si", 0.2212, 0.4036, 0.6756], ["O", 0.3848, 0.5102, 0.686], ["Si", 0.2581, 0.3688, 0.8621], ["N", 0.1492, 0.2489, 0.8361], ["Si", 0.9291, 0.8168, 0.9422], ["O", 0.5015, 0.8537, 0.6895], ["O", 0.0658, 0.5305, 0.7455], ["O", 0.8235, 0.6922, 0.9656], ["O", 0.8122, 0.2214, 0.8302], ["N", 0.475, 0.6323, 0.914], ["O", 0.6581, 0.876, 0.8911], ["O", 0.8497, 0.1974, 0.9655], ["N", 0.9632, 0.3138, 0.9156], ["O", 0.7313, 0.9576, 0.721], ["Si", 0.7607, 0.613, 0.835], ["O", 0.9517, 0.9752, 0.8177], ["Si", 0.3003, 0.1253, 0.8769], ["Si", 0.5507, 0.3215, 0.9413], ["O", 0.1797, 0.4532, 0.8748], ["O", 0.1751, 0.2345, 0.6829], ["O", 0.219, 0.7489, 0.7014]]}, "definitions": "The barrier for holes is the channel's valence edge less the insulator's, and that for electrons is the insulator's conduction edge less the channel's. By our own rule, the glass's valence edge passes over one filled level for every 20 anions, which in oxides usually puts it 0.2 to 0.7 eV under the highest, and with nitrogen can put it further. Its conduction edge passes over up to as many empty levels that are spread over fewer than ten atoms.", "run_times": ["r²SCAN and HSE06 on the channel's crystal (8 atoms): 8 s on 16 vCPUs (Intel Xeon).", "melt, quench and vibrations of the glass with PET-MAD, 6 runs (119 atoms): 1,418 to 2,712 s each on 4 vCPUs (AMD EPYC, Intel Xeon).", "r²SCAN relaxation of the glass in the DFT code, 6 runs (119 atoms): 96 to 355 s each on 16 vCPUs (AMD EPYC, Intel Xeon).", "levels of the glass in the DFT code, once with HSE06 and twice with dielectric-dependent PBE0, 6 runs (119 atoms): 161 to 348 s each on 16 vCPUs (AMD EPYC, Intel Xeon).", "melt and quench of the insulator on the channel with PET-MAD, 10 runs (290 atoms): 1,422 to 2,674 s each on 16 vCPUs (AMD EPYC).", "r²SCAN relaxation of the stack in the DFT code, 10 runs (386 atoms): 155 to 430 s each on 16 vCPUs (Intel Xeon)."]}